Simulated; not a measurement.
{"formula": "NaAsSe2", "space_group": "Pc", "property": "relaxed structure and formation energy", "method": {"name": "r²SCAN+rVV10", "program": "dft", "known_error": "On compounds with a large volume per atom in our tests, it missed measured formation enthalpies by 0.06 eV per atom and volumes by 1.7% on average. Its competing phases and elements may have used any of our builds. Put on one zero, their energies agreed within 0.13 meV per atom in nine of ten, but about one magnetic run in fifty ended in another state."}, "notes": ["A learned potential took the relaxation's first steps, and DFT finished it. No distortion of lower symmetry was looked for, except any that an order of spins or orbitals brings, so the crystal may be unstable against one.", "The hull is built from a list of measured and predicted phases of these elements, in the same method. Most of those were relaxed by a learned potential and then loosely by DFT, which in a few left the potential's cell as it was.", "A label such as Na1 counts that element's sites, in the structure's order.", "The formation energy is relative to bcc Na, grey As and trigonal Se.", "The gap in r²SCAN+rVV10 is typically 20 to 30% too narrow, by our tests."], "values": {"formation_energy_eV_per_atom": -0.64, "energy_above_hull_meV_per_atom": 0, "cohesive_energy_eV_per_atom": 3.04, "band_gap_eV": 1.34, "gap_is_direct": true, "least_direct_gap_eV": 1.34, "density_g_per_cm3": 4.16, "volume_Å3_per_atom": 25.53, "magnetic_order": "none", "dimensions_of_bonding": 3, "is_polar": true, "nearest_neighbours_Å": {"As–Se": 2.33, "Na–Se": 2.92}, "neighbours": {"Na1 and Na3": "6 Se at 2.92 to 3.01 Å [NaSe₆ octahedron, angles 78 to 103°]", "Na2 and Na4": "6 Se at 2.96 to 3.26 Å [NaSe₆ octahedron, uneven bonds, angles 72 to 101°]", "As1 and As3": "3 Se at 2.34 to 2.54 Å [AsSe₃ trigonal pyramid]", "As2 and As4": "3 Se at 2.33 to 2.50 Å [AsSe₃ trigonal pyramid]", "Se1 and Se5": "2 As at 2.45 to 2.54 Å (104 to 105° apart) and 3 Na at 2.97 to 3.26 Å", "Se2 and Se6": "1 As at 2.34 Å and 4 Na at 2.92 to 2.98 Å", "Se3 and Se7": "2 As at 2.47 to 2.50 Å (93 to 94° apart) and 2 Na at 2.97 to 3.01 Å", "Se4 and Se8": "1 As at 2.33 Å and 3 Na at 2.95 to 2.98 Å"}, "shortest_distances_of_other_pairs_Å": {"Na–Na": 3.99}, "lowest_mixture_of_other_formulas": [{"formula": "Na3AsSe3", "space_group": "P2_13", "share_of_atoms": 0.583, "formation_energy_eV_per_atom": -0.946, "structure_is_from": "the Materials Project"}, {"formula": "As2Se3", "space_group": "P2_1/c", "share_of_atoms": 0.417, "formation_energy_eV_per_atom": -0.137, "structure_is_from": "the Materials Project"}], "energy_above_that_mixture_meV_per_atom": -32}, "measured": ["Measured at 100 K: a = 11.682 Å, b = 5.902 Å, c = 11.823 Å and β = 90.45° (Bera et al., Journal of the American Chemical Society, 2010; COD 4102047). The relaxed volume is 0.2% larger. In the measured cell, the relaxed fractional coordinates put every atom within 0.07 Å of its measured place.", "The measured optical gap is about 1.87 eV, from a Tauc plot that assumes a direct gap, at room temperature, by diffuse reflectance, on a powder, taken here to be of the form with space group Pc (He et al., arXiv:2111.13725, 2021).", "Measured: band gap 1.75 eV (powder, optical absorption edge).", "Measured: band gap 1.87 eV (gamma, monoclinic Pc, powder, 300 K, diffuse reflectance).", "Measured: volume 25.47 Å³/atom (100 K, diffraction)."], "structure": {"cell": {"a": 11.676, "b": 5.906, "c": 11.849, "beta": 90.71}, "sites": [["Na", "2a", 0, 0.003, 0], ["Na", "2a", 0.2439, 0.4865, 0.4927], ["Na", "2a", 0.5002, 0.0234, 0.4734], ["Na", "2a", 0.7409, 0.0273, 0.237], ["As", "2a", 0.2296, 0.0413, 0.7749], ["As", "2a", 0.4779, 0.407, 0.7401], ["As", "2a", 0.7316, 0.4268, 0.9641], ["As", "2a", 0.9801, 0.4852, 0.789], ["Se", "2a", 0.0146, 0.0835, 0.7495], ["Se", "2a", 0.2508, 0.015, 0.9711], ["Se", "2a", 0.2654, 0.449, 0.7423], ["Se", "2a", 0.4889, 0.0144, 0.723], ["Se", "2a", 0.516, 0.4747, 0.9411], ["Se", "2a", 0.7493, 0.0345, 0.9868], ["Se", "2a", 0.768, 0.4734, 0.7605], ["Se", "2a", 0.9901, 0.4951, 0.4854]], "relaxed_in": "r²SCAN+rVV10", "before_relaxation": {"source": "a measured one from the Crystallography Open Database", "space_group": "Pc", "cell": {"a": 11.682, "b": 5.902, "c": 11.823, "beta": 90.45}, "sites": [["Na", "2a", 0, 0.0091, 0], ["Na", "2a", 0.2413, 0.4811, 0.4908], ["Na", "2a", 0.4968, 0.0253, 0.4699], ["Na", "2a", 0.7372, 0.0276, 0.2299], ["As", "2a", 0.2282, 0.0456, 0.7713], ["As", "2a", 0.4781, 0.4061, 0.7342], ["As", "2a", 0.7285, 0.4318, 0.9597], ["As", "2a", 0.98, 0.4925, 0.7878], ["Se", "2a", 0.0152, 0.0926, 0.7492], ["Se", "2a", 0.2499, 0.0188, 0.9676], ["Se", "2a", 0.2676, 0.4498, 0.7398], ["Se", "2a", 0.4886, 0.0139, 0.7187], ["Se", "2a", 0.5156, 0.4751, 0.9346], ["Se", "2a", 0.7479, 0.0389, 0.9808], ["Se", "2a", 0.7702, 0.4771, 0.7579], ["Se", "2a", 0.988, 0.4908, 0.4839]]}}, "notes_on_the_results": {"notes": ["Through their 6 Se, Na1 and Na3 each share edges with 4 Na and 2 As, and corners with 6 Na (Na–Se–Na 160 to 174°) and 4 As. Through their 6 Se, Na2 and Na4 each share edges with 4 Na and 2 As, and corners with 4 Na (Na–Se–Na 164 to 171°) and 5 As. Through their 3 Se, As1 and As3 each share edges with 2 Na, and corners with 5 Na and 2 As (As–Se–As 93 to 105°). Through their 3 Se, As2 and As4 each share edges with 2 Na, and corners with 4 Na and 2 As (As–Se–As 93 to 105°).", "Another structure of this formula, one built by analogy with a form of LiAsSe₂, in space group Cc, lies 2 meV per atom below the crystal, which counts as a tie, and has nearly the same volume.", "The relaxed crystal is itself among the listed phases, one from the Materials Project, and the Materials Project or the COD lists a sample in its space group.", "No moments survive from a start with parallel spins.", "The band gap is direct, at the zone-boundary point k = (0.5, 0.5, 0). Here k is in the reciprocal axes of the conventional cell."]}, "run_times": {"relaxation_and_ground_state": ["The learned potential PET-MAD, first guess at the structure, which DFT may not use (32 atoms): 15 s on 4 vCPUs (Intel Xeon).", "r²SCAN+rVV10 single point, 2 runs (32 atoms): 88 s (12 k-points, spin-polarised) and 1.9 min (60 k-points) on 4 vCPUs (Intel Xeon).", "r²SCAN+rVV10 relaxation (32 atoms, 12 k-points, 8 steps): 2.1 min on 4 vCPUs (Intel Xeon Platinum 8488C).", "r²SCAN+rVV10 single point with band energies, 2 runs (32 atoms, 12 k-points): 66 s (bands at 10 k-points) and 5.0 min (bands at 46 k-points) on 4 vCPUs (Intel Xeon).", "Together these used 47 vCPU-minutes."]}}